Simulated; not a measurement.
{"formula": "Co3O2(BO3)", "space_group": "Pbam", "property": "band gap", "method": {"name": "HSE06, without phonons or spin–orbit coupling", "program": "dft", "known_error": "In our tests on 44 magnetic insulators of 3d metals, HSE06 missed the measured gap, mostly an edge of absorption, by 0.7 eV on average, and was usually too wide."}, "notes": ["The least direct gap is taken within one spin.", "Excitations within a partly filled d shell can absorb light far below this gap.", "Coordinates of k are in the reciprocal axes of the conventional cell.", "The remaining notes are on the crystal's structure and ground state.", "r²SCAN+U can choose the wrong magnetic order, or give one to a crystal that really has none."], "structure": {"cell": {"a": 9.318, "b": 12.009, "c": 2.962}, "sites": [["Co", "2a", 0, 0, 0], ["Co", "2d", 0, 0.5, 0.5], ["Co", "4g", 0.2428, 0.3878, 0], ["Co", "4h", 0.0029, 0.7762, 0.5], ["B", "4g", 0.235, 0.6394, 0], ["O", "4g", 0.1189, 0.1415, 0], ["O", "4g", 0.1586, 0.5403, 0], ["O", "4g", 0.1608, 0.7388, 0], ["O", "4h", 0.1165, 0.3585, 0.5], ["O", "4h", 0.1249, 0.9194, 0.5]], "relaxed_in": "r²SCAN+U (U = 2.3 eV on Co)", "starting_structure": "a measured one from the Crystallography Open Database"}, "values": {"band_gap_eV": 2.8, "gap_type": "between opposite spins", "valence_top_at": "zone-boundary point k = (0, 0, 0.5)", "conduction_bottom_at": "Γ", "least_direct_gap_eV": 2.86, "least_direct_gap_at": "Γ", "sizes_of_the_largest_moments_within_atomic_spheres_μB": {"Co": 2.59, "O": 0.1}}, "measured": ["Measured: ordered moment 3.8 μB (for Co, the largest of four cobalt sites, at a low temperature, by neutron diffraction)."], "ground_state": {"method": "r²SCAN+U", "program": "dft", "energy_above_hull_meV_per_atom": 27, "band_gap_eV": 1.73, "magnetic_order": "ferrimagnetic"}, "notes_on_the_results": {"notes": ["The valence top is in the minority spin, and the conduction bottom in the other."]}, "run_times": {"this_property": ["HSE06 single point with band energies (36 atoms, 24 k-points, bands at 7 k-points, spin-polarised): 3.5 min on 16 vCPUs (AMD EPYC)."]}}